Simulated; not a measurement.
{"formula": "Y5HfIr6", "space_group": "Cmmm", "property": "electric field gradients and quadrupole couplings", "method": {"name": "r²SCAN", "program": "dft", "known_error": "These runs use's own PAW data, which differ from the ground state's."}, "notes": ["The gradients are for atoms at rest. Vzz is the tensor's principal value of largest size. A coupling is the size of eQVzz/h, for the isotope's tabulated quadrupole moment Q (Stone, IAEA, INDC(NDS)-0833, 2021). A site's number counts its element's sites in the structure's order.", "Spin–orbit coupling is left out, which can move the gradients at and beside Hf and Ir. In our tests it moved some heavy elements' by next to nothing, and Bi's in Bi₂Se₃ by over half."], "caution": "Some of these results are doubtful; see the notes after them.", "structure": {"cell": {"a": 4.708, "b": 14.162, "c": 7.014}, "sites": [["Y", "2a", 0, 0, 0], ["Y", "4i", 0, 0.3339, 0], ["Y", "4j", 0, 0.3322, 0.5], ["Hf", "2d", 0, 0, 0.5], ["Ir", "4l", 0, 0.5, 0.2687], ["Ir", "8n", 0, 0.1601, 0.2574]], "relaxed_in": "r²SCAN", "starting_structure": "a calculated one from the Alexandria database"}, "values": {"sites": {"Y1": {"Vzz_1e21_V_per_m2": -4.48, "asymmetry": 0.68}, "Y2": {"Vzz_1e21_V_per_m2": -2.75, "asymmetry": 0.7}, "Y3": {"Vzz_1e21_V_per_m2": -1.7, "asymmetry": 0.07}, "Hf": {"Vzz_1e21_V_per_m2": -4.6, "asymmetry": 0.18, "isotope": "177Hf", "quadrupole_coupling_size_MHz": 375, "highest_NQR_line_MHz": 80.1}, "Ir1": {"Vzz_1e21_V_per_m2": -5.03, "asymmetry": 0.56, "Vzz_axis": "along a", "isotope": "191Ir", "quadrupole_coupling_size_MHz": 99.3, "highest_NQR_line_MHz": 52.2}, "Ir2": {"Vzz_1e21_V_per_m2": 5.55, "asymmetry": 0.67, "Vzz_axis": "at 70° to its shortest bond (to Hf)", "isotope": "191Ir", "quadrupole_coupling_size_MHz": 109, "highest_NQR_line_MHz": 58.7}}}, "ground_state": {"method": "r²SCAN", "program": "dft", "energy_above_hull_meV_per_atom": 14, "magnetic_order": "none", "kind_of_order_is_decided_in_this_method": false}, "notes_on_the_results": {"notes": ["At Ir2, a coarser mesh of k-points changes the gradient by 16%.", "By Löwdin's projections in the DFT code, Ir1's d orbitals hold 8.11 electrons, and dxy + dx²−y² − (dxz + dyz)/2 − dz² is +0.08, with z along the axis of Vzz; Ir2's d orbitals hold 8.13 electrons, and dxy + dx²−y² − (dxz + dyz)/2 − dz² is −0.07, with z along the axis of Vzz. These counts move charge from anions to cations, so they compare only between sites with like neighbours, and to about 0.03 electron. A positive imbalance makes Vzz more positive, but uneven p orbitals, which aren't counted, often outweigh it.", "The gradient at Ir1 and Ir2 is less sure than the known error says.", "At Y1, Y2, Y3 and Hf, a coarser mesh of k-points may change the gradient by up to a quarter, or by 0.04 × 10²¹ V/m² where it is small."]}, "run_times": {"this_property": ["r²SCAN single point with electric field gradients (12 atoms, 900 k-points): 3.9 min on 4 vCPUs (Intel Xeon).", "r²SCAN single point with electric field gradients on a coarser k-mesh as a check (12 atoms, 384 k-points): 92 s on 4 vCPUs (Intel Xeon).", "r²SCAN single point (12 atoms, 384 k-points): 16 s on 16 vCPUs (AMD EPYC).", "Together these used 26 vCPU-minutes."]}}